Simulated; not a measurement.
{"formula": "CaGa2O(BO3)2", "space_group": "R32", "property": "Pockels effect", "method": {"name": "r²SCAN perturbation theory for χ⁽²⁾, the Raman tensors, the Born charges and the vibrations at Γ, in a clamped cell at 0 K and at low optical frequency", "program": "The DFT code, with our own scripts for combining those by Veithen, Gonze and Ghosez's formula", "known_error": "In our tests of χ⁽²⁾, from which the electrons' part follows, on 17 crystals with gaps over 1.5 eV in r²SCAN, a main entry was typically 15% from the one measured with infrared light and at worst 3 times it, in NaNO₂, and small entries were far rougher."}, "notes": ["The electrons' response keeps r²SCAN's own gap, which is about 4.6 eV on its k-mesh, though a mesh can miss the band edges. The electrons' part of r doesn't rest on the vibrations, and is given for its own best directions.", "The remaining notes are on the crystal's structure and ground state.", "The gap in r²SCAN is typically 20 to 30% too narrow, by our tests."], "values": {"largest_r_pm_per_V": null, "largest_n3r_pm_per_V": null, "largest_n3r_over_the_permittivity_along_the_field_pm_per_V": null, "largest_electrons_part_pm_per_V": 1.07, "refractive_indices_for_light_polarised": {"across c": 1.621, "along c": 1.578}}, "structure": {"cell": {"a": 4.85, "c": 24.282}, "sites": [["Ca", "3a", 0, 0, 0], ["Ga", "6c", 0, 0, 0.4282], ["B", "6c", 0, 0, 0.2688], ["O", "3b", 0, 0, 0.5], ["O", "18f", 0.0198, 0.2923, 0.2708]], "relaxed_in": "r²SCAN", "starting_structure": "a calculated one, made by putting other elements into a structure from the Materials Project or the Crystallography Open Database and relaxing it with the learned potential PET-OMat"}, "ground_state": {"method": "r²SCAN", "program": "dft", "energy_above_hull_meV_per_atom": 47, "magnetic_order": "none"}, "notes_on_the_results": {"notes": ["No r is given. A vibration at Γ is imaginary, at 57i cm⁻¹, so in r²SCAN the crystal would distort, unless zero-point motion or heat holds it. The ions' response is given only at a minimum. That vibration's kinetic energy is 89% O. Moving the atoms along the vibration at 57i cm⁻¹ would lower the space group to C2, or further, depending on how its components are combined."]}, "run_times": {"this_property": ["r²SCAN DFPT Raman tensors and χ⁽²⁾ with their ground state (12 atoms, 4×4×4 k-mesh, further k-points of its own for the field's response): 49 s on 16 vCPUs (Intel Xeon).", "r²SCAN DFPT Γ-point phonons, permittivity and Born charges with their ground state (12 atoms, 64 k-points, further k-points of its own for the field's response): 30 s on 16 vCPUs (Intel Xeon).", "Together these used 21 vCPU-minutes."]}}